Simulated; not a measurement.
{"formula": "Li4PdHfO6", "space_group": "C2", "property": "refractive index and optical absorption", "method": {"name": "r²SCAN by independent particles, moved to HSE06's gap, without excitons, local fields, phonons or spin–orbit coupling", "program": "dft", "known_error": "In our tests on 54 crystals with direct gaps over 1.2 eV, it missed the refractive index measured below the gap by 3% on average, while Abbe numbers were about a quarter too high, and absorption near the edge was often only half the measured."}, "notes": ["If this gap lies between the filled and the empty d levels of Pd, excitations within that shell can absorb light far below it.", "The onsets share the error of HSE06's gap. We have no test on such crystals, and in our tests on nine compounds of Pd, Pt or Ir without moments, none an oxide, fluoride or chloride, HSE06 missed the measured gap by 0.3 eV on average, either way.", "Coordinates of k are in the reciprocal axes of the conventional cell.", "The remaining notes are on the crystal's structure and ground state.", "In our tests on compounds of Rh, Ir, Pd, Pt or Au with oxygen or a halogen, the gap in r²SCAN was typically 30 to 50% narrower than HSE06's, which may itself be too wide."], "structure": {"cell": {"a": 5.171, "b": 9.021, "c": 5.161, "beta": 108.59}, "sites": [["Li", "2a", 0, 0, 0], ["Li", "2a", 0, 0.305, 0], ["Li", "2a", 0, 0.622, 0], ["Li", "2b", 0, 0.4727, 0.5], ["Pd", "2b", 0, 0.1396, 0.5], ["Hf", "2b", 0, 0.8075, 0.5], ["O", "4c", 0.23, 0.977, 0.7398], ["O", "4c", 0.2455, 0.1448, 0.264], ["O", "4c", 0.2402, 0.2963, 0.7358]], "relaxed_in": "r²SCAN", "starting_structure": "a calculated one from the Open Quantum Materials Database"}, "values": {"refractive_index_at_long_wavelengths": 2.17, "electronic_permittivity": 4.71, "refractive_index_at_589_nm": 2.27, "refractive_index_at_589_nm_by_polarisation": {"perpendicular to the ab plane": 2.18, "along a": 2.3, "along b": 2.31}, "birefringence_at_long_wavelengths": 0.111, "birefringence_at_589_nm": 0.134, "abbe_number": 16, "onset_of_direct_absorption_at_1_per_μm_eV": 3.79, "onset_above_band_gap_eV": 0.24, "onset_of_direct_absorption_at_10_per_μm_eV": 3.95, "direct_absorption_at_589_nm_per_μm": 0, "efficiency_of_an_ideal_solar_cell_0.5_μm_thick_by_direct_absorption_percent": 0.3}, "ground_state": {"method": "r²SCAN", "program": "dft", "energy_above_hull_meV_per_atom": 23, "magnetic_order": "none"}, "notes_on_the_results": {"notes": ["Every transition is moved up by 1.37 eV, which makes the least direct gap 3.68 eV, as in HSE06. The band gap in HSE06 is 3.55 eV, and without phonons nothing is absorbed between the two.", "The transition across r²SCAN's least direct gap, at the zone-boundary point k = (0, 1, 0.5), is forbidden or nearly so: its Kane energy 2|p|²/m is under 0.01 eV. The first transition at that point whose mean Kane energy is 1 eV or more lies 2.04 eV higher.", "The polarisations' onsets lie close together: their spread, from where one reaches 1 per μm to where all do, is 0.04 eV.", "Up to 11 eV, the mean ε₂, smoothed by 0.1 eV, has peaks of 4.3 at 4.2 eV, 7.3 at 5.2 eV, 3.5 at 7.6 eV and 3.7 at 9.2 eV."]}, "run_times": {"this_property": ["HSE06 single point with band energies (12 atoms, 100 k-points, bands at 8 k-points): 28 s on 16 vCPUs (Intel Xeon).", "r²SCAN single point with independent-particle optics (12 atoms, 160 k-points, 80-point k-mesh for the optics, 85 bands, k·p interpolation between the k-points): 76 s on 4 vCPUs (Intel Xeon).", "r²SCAN single point with independent-particle optics (12 atoms, 160 k-points, 1 k-point for the optics, 27 empty bands): 45 s on 4 vCPUs (Intel Xeon).", "Together these used 16 vCPU-minutes."]}}